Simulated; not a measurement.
{"formula": "La5Mo4O16", "space_group": "P1", "property": "orbital make-up of the electronic states", "method": {"name": "r²SCAN+U (U = 2.7 eV on Mo), with Löwdin's projections of the states", "program": "our DFT code", "known_error": "In our tests on eleven compounds of Cr to Ni, VASP's U, which acts on other orbitals than our DFT code's, gave the d states 1 to 9 points more of the valence edge, in one made the lowest empty state another band's, and moved the d states' centre up by up to 0.4 eV and the anion's p down by up to 0.6 in the five where those were compared, while another choice of orbitals often changes a share by 10 to 60% of itself."}, "notes": ["Our DFT code projects the states on free atoms' orbitals, made orthogonal by Löwdin's method, and our own script averages over energy, so counts and shares are approximate.", "A shell's centre is the mean energy of the middle 80% of its filled states, over all its element's atoms, and its marks are the means around their 10% and 90% points. Its count includes its share of the bonds, so a formally empty shell has one too.", "What a shell has below the lowest energy that is counted, as in the 2s bands of N, O and F, is left out, so its count can be short.", "Energies are from the valence-band top, and states are counted down to −12 eV. A shell may have gaps between its marks, so its centre is a mean and needn't be a level. Weight in a distant band can pull a mark far out, and the centre too.", "The U lowers the filled states of the shell that it acts on and raises the empty ones, so these figures depend on its size.", "The shares of the highest filled and the lowest empty state are means over any states that are degenerate with them. Those within 0.3 eV can differ, since a flatter band nearby can outweigh that state.", "The rest of the states lies in shells that aren't named, such as most elements' outer s, or in no orbital, as between the atoms. Most metals' empty p shells aren't projected on, so their neighbours' counts and shares take in part of that weight.", "The d shell of La is wide enough to take in part of the neighbours' states, so its weight in the filled states can be too high.", "The f shell of La is empty in the free atom, so its count is mixed in from other states, and its weight in the filled states depends much on the projection.", "r²SCAN puts the empty f levels of La too low, so their share of the lowest empty states can be too high.", "The remaining notes are on the crystal's structure and ground state.", "The gap in r²SCAN+U may be too narrow, but a U on Mo or W can also open a gap in a crystal that is really a metal.", "r²SCAN+U can choose the wrong magnetic order, or give one to a crystal that really has none.", "With a U, an order of the d orbitals can distort a crystal far more than it really does.", "A U works against bonds between atoms of Mo or W, and favours moments in their place: in our tests with r²SCAN, it removed the pairs of MoO₂'s measured structure, and took the real La₂Mo₂O₇ from 9 to 67 meV per atom above the hull. This crystal has such bonds, so its energy above the hull is probably too high."], "caution": "The crystal's structure or ground state is in some doubt; see the notes after the results.", "values": {"filled_shells": {"La 5d": {"electrons_per_atom": 1.1, "centre_eV": -4.44, "lower_mark_eV": -6.1, "upper_mark_eV": -2.6}, "La 4f": {"electrons_per_atom": 0.2, "centre_eV": -3.4, "lower_mark_eV": -5.2, "upper_mark_eV": -1.8}, "Mo 4d": {"electrons_per_atom": 3.7, "centre_eV": -4.33, "lower_mark_eV": -6.4, "upper_mark_eV": -0.5}, "O 2p": {"electrons_per_atom": 4.8, "centre_eV": -3.92, "lower_mark_eV": -6.0, "upper_mark_eV": -2.3}}, "shares_within_0.3_eV_of_the_valence_band_top_percent": {"Mo 4d": 48, "O 2p": 43, "La 5d": 5, "La 4f": 2, "the rest": 3}, "shares_within_0.3_eV_of_the_conduction_band_bottom_percent": {"Mo 4d": 62, "O 2p": 26, "La 5d": 6, "La 4f": 3, "the rest": 3}, "shares_of_the_highest_filled_state_percent": {"O 2p": 46, "Mo 4d": 46, "La 5d": 4, "La 4f": 2, "the rest": 3}, "shares_of_the_lowest_empty_state_percent": {"Mo 4d": 63, "O 2p": 24, "La 5d": 9, "La 4f": 2, "the rest": 2}, "other_spins_edge_below_the_valence_band_top_eV": 0.47, "other_spins_edge_above_the_conduction_band_bottom_eV": 0.2, "top_and_bottom_have_opposite_spins": true}, "structure": {"cell": {"a": 5.651, "b": 5.66, "c": 10.48, "alpha": 93.53, "beta": 93.95, "gamma": 90.07}, "sites": [["La", "1a", 0, 0, 0], ["La", "1a", 0.0288, 0.5081, 0.724], ["La", "1a", 0.4713, 0.9701, 0.3087], ["La", "1a", 0.5137, 0.0232, 0.7135], ["La", "1a", 0.9593, 0.4819, 0.2972], ["Mo", "1a", 0.4331, 0.4351, 0.1132], ["Mo", "1a", 0.4952, 0.4946, 0.5087], ["Mo", "1a", 0.5557, 0.5557, 0.9021], ["Mo", "1a", 0.9942, 0.9929, 0.5083], ["O", "1a", 0.0701, 0.0762, 0.6816], ["O", "1a", 0.1837, 0.2827, 0.4627], ["O", "1a", 0.2096, 0.2101, 0.1811], ["O", "1a", 0.2219, 0.6846, 0.1478], ["O", "1a", 0.2907, 0.7744, 0.8675], ["O", "1a", 0.2978, 0.8085, 0.5057], ["O", "1a", 0.3038, 0.3085, 0.9426], ["O", "1a", 0.4511, 0.4511, 0.7038], ["O", "1a", 0.5411, 0.5436, 0.3144], ["O", "1a", 0.6822, 0.223, 0.1494], ["O", "1a", 0.6841, 0.6795, 0.07], ["O", "1a", 0.6902, 0.1784, 0.5094], ["O", "1a", 0.7736, 0.2905, 0.8684], ["O", "1a", 0.779, 0.7825, 0.8324], ["O", "1a", 0.8106, 0.7021, 0.5502], ["O", "1a", 0.9199, 0.9158, 0.3329]], "relaxed_in": "r²SCAN+U (U = 2.7 eV on Mo)", "starting_structure": "a calculated one from the Materials Project"}, "ground_state": {"method": "r²SCAN+U", "program": "our DFT code", "energy_above_hull_meV_per_atom": 19, "magnetic_order": "ferrimagnetic"}, "notes_on_the_results": {"notes": ["The remaining notes are on the crystal's structure and ground state.", "The crystal's relaxation began in space group P-1 with 25 atoms in the primitive cell, and didn't keep that symmetry.", "The electrons with a U may settle in several states, and this is the lowest that a search found in this cell."]}, "run_times": {"this_property": ["Our DFT code, r²SCAN+U single point with density of states (50 atoms, 45 k-points, 360-point k-mesh for the density of states, spin-polarised): 30 min on 16 vCPUs (AMD EPYC)."]}}